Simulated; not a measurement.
{"formula": "InTaO4", "space_group": "Pnc2", "property": "surface energy and band edges", "of": {"face": "(1 1 2)", "terminations": ["O (out of TaO2), with InO3 (out of InO5) at 0.45 Å and Ta at 1.16 Å beneath it as cut", "2 O (out of InO5), with O at 0.36 Å, TaO (out of TaO2) at 0.48 Å and In at 1.09 Å beneath it as cut"]}, "method": {"name": "r²SCAN on a slab", "program": "dft"}, "notes": ["The cut isn't flat, but goes round some atoms.", "The cut breaks 7.7 In–O (2.11 to 2.20 Å) and 7.7 Ta–O (1.90 to 2.20 Å) bonds per nm², for the two new faces together.", "The slab's two sides differ, so its energy and stress are their means, and any pair of numbers is in the order of the terminations.", "The slab is bare and stoichiometric. A learned potential (PET-OMat) chose its cut.", "The values leave out spin–orbit coupling.", "The remaining notes are on the crystal's structure and ground state.", "In a wide-gap oxide of Ti, V, Nb, Ta, Mo or W, the gap in r²SCAN is typically 0 to 15% below the measured edge of absorption, by our tests."], "caution": "Some of these results are doubtful; see the notes after them.", "values": {"mean_surface_energy_J_per_m2": null, "ionisation_energy_eV": null, "electron_affinity_eV": null}, "structure": {"cell": {"a": 5.237, "b": 4.804, "c": 5.774}, "sites": [["In", "2a", 0, 0, 0], ["Ta", "2b", 0.5, 0, 0.3624], ["O", "4c", 0.1922, 0.2095, 0.2879], ["O", "4c", 0.3483, 0.7409, 0.5689]], "relaxed_in": "r²SCAN", "starting_structure": "a calculated one from the Alexandria database", "slab": {"atoms": 96, "thickness_A": 17.9, "surface_cell": {"a": 7.11, "b": 9.16, "gamma": 93.8}}}, "ground_state": {"method": "r²SCAN", "program": "dft", "energy_above_hull_meV_per_atom": 30, "magnetic_order": "none"}, "notes_on_the_results": {"notes": ["As cut, the slab has an electric field inside, from a polar cut or from charge that passes between its sides, and it wasn't relaxed. Another termination of this face needn't have one. Such a field tilts a slab's levels, and makes its energy depend on its thickness. So its figures are unreliable, and none is given as a value.", "The remaining notes are on the crystal's structure and ground state.", "The crystal lies 30 meV per atom above another structure of this formula, a measured one (COD 4329321) in space group P2/c."], "on_the_method": {"known_error": "None applies, since it gives no value."}}, "run_times": {"this_property": ["The learned potential PET-OMat, first guess at the structure, which DFT may not use (12 atoms): 8 s on 4 vCPUs (AMD EPYC).", "The learned potential PET-OMat, screening and relaxations of candidate slabs, 5 runs (at most 128 atoms): from 84 s (1 face) to 6.3 min (13 faces) on 16 vCPUs, summing to 15 min.", "r²SCAN single point, 8 runs: from 16 s (36 atoms, 16 k-points, cell with vacuum) to 4.4 min (96 atoms, 48 k-points, cell with vacuum) on 16 vCPUs (AMD EPYC), summing to 8.8 min.", "r²SCAN single point, 6 runs: from 9 s (12 atoms, 100 k-points) to 27 s (36 atoms, 9 k-points, cell with vacuum) on 4 vCPUs (AMD EPYC), summing to 88 s.", "r²SCAN relaxation in a fixed cell, 2 runs (12 k-points, cell with vacuum): 28 s (60 atoms, 5 steps) and 32 s (36 atoms, 8 steps) on 16 vCPUs (AMD EPYC).", "r²SCAN single point with band energies (60 atoms, 16 k-points, bands at 38 k-points, cell with vacuum): 84 s on 16 vCPUs (Intel Xeon).", "r²SCAN single point with band energies, 2 runs (12 atoms, bands at 1 k-point): 7 s (36 k-points) and 7 s (54 k-points) on 4 vCPUs (AMD EPYC).", "HSE06 single point with band energies (12 atoms, 36 k-points, bands at 2 k-points): 18 s on 16 vCPUs (AMD EPYC).", "HSE06 single point (36 atoms, 9 k-points, cell with vacuum): 54 s on 16 vCPUs (AMD EPYC).", "Together these used 7.5 vCPU-hours.", "These runs were for 5 cuts of its faces together."]}}